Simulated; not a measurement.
{"material": "amorphous Ti₀.₉Hf₀.₁O₁.₂₂N₀.₅₂ on GaN", "family": "amorphous insulators on GaN and silicon carbide", "design": {"channel": "GaN", "host": "Ti", "guest": "Hf", "share": 0.1, "nitrogen": 0.3}, "what": "one cell of amorphous Ti₀.₉Hf₀.₁O₁.₂₂N₀.₅₂", "formula": "Hf4Ti35N20O48", "method": "Quenched from the melt with the learned potential PET-MAD, which also gave the vibrations, and relaxed with its cell in r²SCAN (our DFT code). The gap with vibrations is from one snapshot, so its difference from the gap at rest is noisy. A gap is at Γ. It passes over one filled level for every 20 anions, and up to as many empty ones that are spread over fewer than ten atoms. The optical permittivity is from r²SCAN in VASP.", "check_against_measurements": {"summary": "Barriers for holes were compared with 18 photoemission values from three groups, mostly of simple oxides on GaN. A change of insulator within one group's values was 0.63 eV off, against 1.03 eV for predicting no change, but among the metal oxides alone it was hardly better than predicting no change. Barriers for electrons failed the same check (1.6 eV off, no better than no change), and oxynitrides, the interface's own dipole and the other properties are unchecked.", "properties": {"barrier for holes": {"bar": "missed, with an error in a change of 0.63 eV, where 0.5 was allowed and predicting no change gives 1.03", "least_change_taken_as_resolved": "0.65 eV"}}, "failed": {"barrier for electrons": "an error in a change of 1.63 eV, against a bar of 0.50 and 1.60 for predicting no change"}}, "known_limit": "Against 12 measured cases on GaN and SiC, ten of this method's conduction edges were within about 0.8 eV, as often high as low. MgO's was about 3 eV too low, and that of an oxide of Al and Ti 1.5 eV too high. So a change in the barrier for electrons between insulators was no better than predicting none.", "caveats": ["By our own rule, a cell is partly crystallised if its cations' strongest Bragg peak is over half a perfect crystal's. Glassy ones have 0.15 to 0.4 of it, and some lie between.", "The hybrid's gaps of these glasses can miss those of real films by about 2 eV either way. Silica's is 9.9 eV against a measured 8.9 (Afanas'ev and Stesmans, 2000), and MgO's barriers on GaN are 2.3 eV for holes and 0.1 for electrons, against a measured 1.2 and 2.8 (Supardan and colleagues, 2019)."], "quench_ps": 14.4, "partly_crystallised": false, "gap_ev": {"r2scan": 2.541, "hse06": 3.463, "dielectric_dependent_pbe0": 3.454, "dielectric_dependent_pbe0_with_vibrations": 3.26}, "cations": {"Hf": {"anions_around": 5.75, "median_bond_angstrom": 2.133}, "Ti": {"anions_around": 5.514, "median_bond_angstrom": 1.967}}, "largest_force_left_ev_angstrom": 0.036, "structure_from_learned_potential": {"lattice_angstrom": [[10.947, 0.0, 0.0], [0.0, 10.947, 0.0], [0.0, 0.0, 10.947]], "sites_fractional": [["Ti", 0.4817, 0.8455, 0.4815], ["Ti", 0.2559, 0.0887, 0.5656], ["Hf", 0.1693, 0.1563, 0.3036], ["Ti", 0.1489, 0.8738, 0.335], ["N", 0.7197, 0.3202, 0.9419], ["Ti", 0.8715, 0.8988, 0.2404], ["O", 0.0493, 0.9928, 0.2699], ["Ti", 0.7253, 0.7259, 0.4952], ["N", 0.2327, 0.7941, 0.191], ["O", 0.5174, 0.6494, 0.1922], ["O", 0.1164, 0.5539, 0.8095], ["Ti", 0.946, 0.8382, 0.9102], ["O", 0.0654, 0.8292, 0.4774], ["Ti", 0.0853, 0.8268, 0.6472], ["N", 0.8978, 0.1347, 0.5231], ["O", 0.1993, 0.3525, 0.0233], ["O", 0.6479, 0.1194, 0.5331], ["O", 0.1, 0.6384, 0.584], ["N", 0.1174, 0.0056, 0.6536], ["Ti", 0.8681, 0.3469, 0.847], ["O", 0.3327, 0.5546, 0.2804], ["Ti", 0.6821, 0.6453, 0.2206], ["N", 0.1316, 0.7658, 0.9615], ["N", 0.776, 0.792, 0.879], ["O", 0.3722, 0.7832, 0.8893], ["Ti", 0.0623, 0.3695, 0.1061], ["Ti", 0.5837, 0.9467, 0.1878], ["Ti", 0.4784, 0.4732, 0.2573], ["O", 0.9619, 0.4094, 0.6777], ["Hf", 0.521, 0.0435, 0.9325], ["Ti", 0.3685, 0.7162, 0.275], ["N", 0.5708, 0.9401, 0.7747], ["N", 0.5952, 0.5404, 0.8478], ["N", 0.3479, 0.0216, 0.826], ["N", 0.1687, 0.0306, 0.0114], ["O", 0.3494, 0.58, 0.7278], ["Ti", 0.2794, 0.6539, 0.582], ["O", 0.4159, 0.3716, 0.8417], ["O", 0.3107, 0.5763, 0.9871], ["Ti", 0.1248, 0.4203, 0.4204], ["Ti", 0.0158, 0.1073, 0.0342], ["O", 0.8428, 0.8394, 0.4096], ["N", 0.2355, 0.7846, 0.7024], ["O", 0.1926, 0.2312, 0.4733], ["Ti", 0.9858, 0.5704, 0.7116], ["Ti", 0.0743, 0.7054, 0.1167], ["O", 0.7419, 0.6053, 0.0738], ["Ti", 0.5329, 0.0795, 0.6413], ["O", 0.0417, 0.5406, 0.107], ["N", 0.6481, 0.8823, 0.5366], ["Ti", 0.7712, 0.0104, 0.4777], ["O", 0.8415, 0.94, 0.656], ["O", 0.594, 0.6819, 0.4133], ["O", 0.8694, 0.5328, 0.851], ["O", 0.3313, 0.1479, 0.2306], ["Ti", 0.3946, 0.87, 0.7428], ["Ti", 0.8574, 0.3006, 0.5778], ["O", 0.936, 0.8131, 0.0797], ["O", 0.1532, 0.3549, 0.2736], ["O", 0.6524, 0.4785, 0.2728], ["N", 0.4747, 0.9179, 0.066], ["O", 0.0816, 0.5678, 0.364], ["O", 0.7333, 0.3568, 0.7086], ["Ti", 0.3995, 0.3615, 0.5307], ["O", 0.5558, 0.1805, 0.7931], ["Ti", 0.6106, 0.3573, 0.8173], ["Ti", 0.7075, 0.8489, 0.7268], ["N", 0.318, 0.7486, 0.4345], ["O", 0.8926, 0.2054, 0.7476], ["O", 0.0073, 0.7687, 0.2737], ["O", 0.8241, 0.6093, 0.3419], ["O", 0.8406, 0.3341, 0.2158], ["Ti", 0.4519, 0.2097, 0.1375], ["O", 0.7705, 0.026, 0.3088], ["Ti", 0.979, 0.6793, 0.4329], ["Hf", 0.2824, 0.8828, 0.0268], ["O", 0.5184, 0.4495, 0.6106], ["Ti", 0.7366, 0.6217, 0.9086], ["N", 0.6051, 0.1212, 0.114], ["Ti", 0.2383, 0.6596, 0.8575], ["O", 0.4543, 0.3519, 0.3777], ["N", 0.3935, 0.2061, 0.6193], ["N", 0.4588, 0.3812, 0.1183], ["O", 0.4558, 0.7404, 0.6258], ["Ti", 0.9475, 0.0701, 0.6709], ["O", 0.865, 0.0522, 0.09], ["O", 0.9831, 0.7549, 0.7616], ["Ti", 0.1702, 0.0479, 0.8304], ["O", 0.2285, 0.0083, 0.4122], ["O", 0.0483, 0.1997, 0.1719], ["O", 0.401, 0.1834, 0.9833], ["N", 0.4025, 0.9726, 0.5765], ["Ti", 0.5233, 0.589, 0.702], ["O", 0.6764, 0.6875, 0.6674], ["N", 0.9544, 0.2744, 0.9844], ["Hf", 0.7775, 0.2201, 0.0922], ["O", 0.4844, 0.8884, 0.3122], ["O", 0.983, 0.9989, 0.8658], ["Ti", 0.3488, 0.4202, 0.9895], ["O", 0.8776, 0.6423, 0.5635], ["O", 0.7357, 0.3526, 0.471], ["N", 0.1923, 0.2048, 0.7867], ["Ti", 0.3567, 0.2143, 0.7973], ["O", 0.9582, 0.3803, 0.4465], ["O", 0.2657, 0.47, 0.5221], ["Ti", 0.8062, 0.4296, 0.3476], ["O", 0.7156, 0.8268, 0.1937]]}, "structure_after_r2scan": {"lattice_angstrom": [[10.818, -0.101, 0.034], [-0.101, 10.865, 0.187], [0.034, 0.187, 11.146]], "sites_fractional": [["Ti", 0.4787, 0.8527, 0.4805], ["Ti", 0.2559, 0.0899, 0.5576], ["Hf", 0.1661, 0.1587, 0.3026], ["Ti", 0.1515, 0.8721, 0.3347], ["N", 0.7153, 0.3133, 0.9433], ["Ti", 0.8784, 0.9094, 0.2414], ["O", 0.0472, 0.9959, 0.2756], ["Ti", 0.7229, 0.7359, 0.4996], ["N", 0.2337, 0.793, 0.1923], ["O", 0.5196, 0.6522, 0.1987], ["O", 0.1145, 0.5474, 0.8119], ["Ti", 0.9494, 0.8338, 0.9124], ["O", 0.0653, 0.829, 0.476], ["Ti", 0.0847, 0.8273, 0.6438], ["N", 0.9028, 0.1436, 0.525], ["O", 0.1972, 0.3563, 0.0263], ["O", 0.6566, 0.1289, 0.5385], ["O", 0.0976, 0.6387, 0.5871], ["N", 0.1189, 0.0087, 0.6519], ["Ti", 0.8651, 0.344, 0.8447], ["O", 0.3314, 0.5504, 0.2834], ["Ti", 0.6886, 0.6461, 0.2196], ["N", 0.1323, 0.7563, 0.9623], ["N", 0.7775, 0.7915, 0.8788], ["O", 0.3752, 0.7785, 0.8857], ["Ti", 0.0556, 0.3688, 0.1058], ["Ti", 0.5829, 0.9405, 0.1838], ["Ti", 0.4779, 0.4703, 0.2556], ["O", 0.9572, 0.4096, 0.6789], ["Hf", 0.5256, 0.0433, 0.9295], ["Ti", 0.3689, 0.7133, 0.2785], ["N", 0.5724, 0.9432, 0.7724], ["N", 0.5901, 0.5392, 0.8489], ["N", 0.348, 0.0172, 0.8305], ["N", 0.1642, 0.0165, 0.0084], ["O", 0.3462, 0.5777, 0.7301], ["Ti", 0.2789, 0.6523, 0.5836], ["O", 0.4133, 0.3691, 0.8419], ["O", 0.3169, 0.5741, 0.9859], ["Ti", 0.1265, 0.4225, 0.4166], ["Ti", 0.0192, 0.106, 0.0267], ["O", 0.8422, 0.8398, 0.4094], ["N", 0.2348, 0.7845, 0.7025], ["O", 0.1958, 0.2349, 0.4688], ["Ti", 0.9862, 0.5706, 0.7148], ["Ti", 0.0718, 0.7047, 0.1213], ["O", 0.7392, 0.6063, 0.0729], ["Ti", 0.5359, 0.0815, 0.6392], ["O", 0.0367, 0.5405, 0.1114], ["N", 0.6445, 0.8906, 0.5364], ["Ti", 0.7757, 0.0165, 0.4786], ["O", 0.8463, 0.9385, 0.6482], ["O", 0.598, 0.6857, 0.4155], ["O", 0.8654, 0.5304, 0.8501], ["O", 0.3276, 0.1473, 0.2279], ["Ti", 0.3925, 0.8685, 0.7423], ["Ti", 0.8516, 0.3055, 0.5808], ["O", 0.9374, 0.8116, 0.0786], ["O", 0.1399, 0.3554, 0.272], ["O", 0.6542, 0.4761, 0.2713], ["N", 0.4767, 0.9118, 0.061], ["O", 0.09, 0.5764, 0.3666], ["O", 0.7284, 0.3615, 0.7111], ["Ti", 0.3991, 0.3634, 0.5302], ["O", 0.5518, 0.1816, 0.7886], ["Ti", 0.6075, 0.3553, 0.8211], ["Ti", 0.7101, 0.8513, 0.7293], ["N", 0.3169, 0.7479, 0.4345], ["O", 0.8839, 0.202, 0.7491], ["O", 0.0067, 0.7741, 0.2747], ["O", 0.8328, 0.6046, 0.3322], ["O", 0.8494, 0.3327, 0.2142], ["Ti", 0.4531, 0.2039, 0.1339], ["O", 0.7806, 0.0348, 0.3131], ["Ti", 0.9757, 0.6781, 0.4318], ["Hf", 0.2854, 0.8756, 0.0235], ["O", 0.5147, 0.4552, 0.6089], ["Ti", 0.7336, 0.6184, 0.9095], ["N", 0.6074, 0.114, 0.1133], ["Ti", 0.2385, 0.6549, 0.8594], ["O", 0.4546, 0.3518, 0.3801], ["N", 0.3889, 0.2064, 0.6202], ["N", 0.459, 0.3777, 0.1196], ["O", 0.4519, 0.7422, 0.6228], ["Ti", 0.9484, 0.0737, 0.671], ["O", 0.8695, 0.0488, 0.0951], ["O", 0.9836, 0.7548, 0.7605], ["Ti", 0.1702, 0.0394, 0.8292], ["O", 0.2292, 0.0095, 0.4103], ["O", 0.0603, 0.1934, 0.1588], ["O", 0.4046, 0.1796, 0.9826], ["N", 0.4032, 0.9769, 0.576], ["Ti", 0.521, 0.5895, 0.7032], ["O", 0.6737, 0.6939, 0.6736], ["N", 0.9499, 0.2757, 0.9839], ["Hf", 0.7813, 0.2187, 0.0954], ["O", 0.4828, 0.8932, 0.3119], ["O", 0.9798, 0.9967, 0.8631], ["Ti", 0.3505, 0.4166, 0.9895], ["O", 0.8713, 0.6427, 0.5604], ["O", 0.7344, 0.3592, 0.4722], ["N", 0.1876, 0.2008, 0.8038], ["Ti", 0.3551, 0.2134, 0.7957], ["O", 0.9587, 0.387, 0.4486], ["O", 0.2657, 0.4727, 0.5227], ["Ti", 0.8092, 0.4289, 0.344], ["O", 0.7199, 0.8297, 0.1963]]}, "run_times": ["r²SCAN and HSE06 on the channel's crystal in our DFT code (4 atoms): 11 s on 16 vCPUs (Intel Xeon).", "melt, quench and vibrations of the glass with PET-MAD, 6 runs (107 atoms): 2,542 to 2,657 s each on 4 vCPUs (AMD EPYC).", "r²SCAN relaxation of the glass in our DFT code, 5 runs (107 atoms): 123 to 407 s each on 16 vCPUs (AMD EPYC).", "levels of the glass in our DFT code, once with HSE06 and twice with dielectric-dependent PBE0, 5 runs (107 atoms): 309 to 614 s each on 16 vCPUs (AMD EPYC).", "r²SCAN relaxation of the glass in our DFT code, with no result: 246 s on 16 vCPUs (AMD EPYC).", "melt and quench of the insulator on the channel with PET-MAD, 10 runs (288 atoms): 973 to 1,714 s each on 16 vCPUs (AMD EPYC, Intel Xeon).", "r²SCAN relaxation of the stack in our DFT code, 10 runs (378 atoms): 378 to 1,213 s each on 16 vCPUs (AMD EPYC, Intel Xeon)."]}